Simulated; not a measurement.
{"formula": "MgBeSe2", "space_group": "I-42d", "property": "refractive index and optical absorption", "method": {"name": "r²SCAN by independent particles, moved to HSE06's gap, without excitons, local fields, phonons or spin–orbit coupling", "program": "dft", "known_error": "In our tests on 54 crystals with direct gaps over 1.2 eV, it missed the refractive index measured below the gap by 3% on average, while Abbe numbers were about a quarter too high, and absorption near the edge was often only half the measured."}, "notes": ["The onsets share the error of HSE06's gap. In our tests on 150 semiconductors to which it gave 1 to 4 eV, HSE06 missed the measured gap by 0.3 eV on average, and was up to about 1 eV too narrow in ionic ones.", "The remaining notes are on the crystal's structure and ground state.", "The gap in r²SCAN is typically 20 to 30% too narrow, by our tests."], "caution": "Some of these results are doubtful; see the notes after them.", "structure": {"cell": {"a": 5.644, "c": 10.715}, "sites": [["Mg", "4a", 0, 0, 0], ["Be", "4b", 0, 0, 0.5], ["Se", "8d", 0.2962, 0.25, 0.125]], "relaxed_in": "r²SCAN", "starting_structure": "a calculated one from the Alexandria database"}, "values": {"refractive_index_at_long_wavelengths": 2.23, "electronic_permittivity": 4.96, "refractive_index_at_589_nm": 2.31, "refractive_index_at_589_nm_by_polarisation": {"across c": 2.31, "along c": 2.3}, "birefringence_at_long_wavelengths": 0.009, "birefringence_at_589_nm": 0.01, "abbe_number": 21, "onset_of_direct_absorption_at_1_per_μm_eV": 4.23, "onset_above_band_gap_eV": 0.59, "onset_of_direct_absorption_at_10_per_μm_eV": 4.88, "direct_absorption_at_589_nm_per_μm": 0, "efficiency_of_an_ideal_solar_cell_0.5_μm_thick_by_direct_absorption_percent": 0.0}, "ground_state": {"method": "r²SCAN", "program": "dft", "energy_above_hull_meV_per_atom": 44, "magnetic_order": "none"}, "notes_on_the_results": {"notes": ["Every transition is moved up by 0.39 eV, which makes the least direct gap 3.65 eV, as in HSE06. That is also its band gap.", "The transition across r²SCAN's least direct gap, at Γ, is forbidden or nearly so: its Kane energy 2|p|²/m is under 0.01 eV. The first transition at that point whose mean Kane energy is 1 eV or more lies 0.52 eV higher.", "Direct absorption that is under 1 per μm, but can still matter in a thick piece, begins at the least direct gap of 3.65 eV.", "The polarisations' onsets lie close together: their spread, from where one reaches 1 per μm to where all do, is 0.06 eV.", "Up to 11 eV, the mean ε₂, smoothed, has a peak of 13 at 6.6 eV.", "Spin–orbit coupling, which is left out, narrows the least direct gap by 0.13 eV, and may move the onsets by as much."]}, "run_times": {"this_property": ["HSE06 single point with band energies (8 atoms, 32 k-points, bands at 1 k-point): 16 s on 16 vCPUs (AMD EPYC).", "r²SCAN single point with independent-particle optics, 2 runs (8 atoms, 5×5×5 k-mesh): 10 s (1 k-point for the optics, 16 empty bands) and 70 s (33 empty bands) on 4 vCPUs (Intel Xeon).", "Together these used 9.6 vCPU-minutes."]}}